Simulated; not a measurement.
{"formula": "RbPb2Cl5", "space_group": "P2_1/c", "property": "the gap, split-off energies, and Rashba and valley splittings of an insulator", "method": {"name": "a study of the band edges with spin–orbit coupling, starting from the crystal as relaxed in r²SCAN+rVV10", "program": "dft", "settings": {"functional": "r2SCAN"}, "run_in": "r²SCAN with spin–orbit coupling", "as_run": ["The DFT code calculated the crystal again in r²SCAN with spin–orbit coupling, self-consistently and with no atom moved."], "in_general": "The DFT code finds the band edges self-consistently with spin–orbit coupling, on the ground state's structure. A Rashba or other linear coefficient is half the slope at which the spins' branches part, from where time reversal joins them. In r²SCAN, split-off energies lie typically 5% under the measurements in Carrier and Wei (arXiv:cond-mat/0403409). One giant Rashba splitting matches Sakano's photoemission (arXiv:1205.3005). The gaps are too narrow. The DFT code gives the levels and spins. Our own scripts take their differences and slopes, and take the crystal field out of a split-off energy by Hopfield's model."}, "notes": ["The DFT code calculated the crystal again in r²SCAN with spin–orbit coupling, self-consistently and with no atom moved.", "The crystal has an inversion, which with time reversal keeps every level twofold, so no band's spins are split."], "structure": {"cell": {"a": 8.969, "b": 7.933, "c": 12.452, "beta": 90.12}, "sites": [["Rb", "4e", 0.0097, 0.0602, 0.3322], ["Pb", "4e", 0.2485, 0.566, 0.4935], ["Pb", "4e", 0.4941, -0.0138, 0.6748], ["Cl", "4e", 0.0414, 0.1808, 0.0753], ["Cl", "4e", 0.2768, 0.152, 0.8102], ["Cl", "4e", 0.2712, 0.6859, 0.7212], ["Cl", "4e", 0.2825, 0.5418, 0.9985], ["Cl", "4e", 0.4569, 0.1676, 0.0966]], "relaxed_in": "r²SCAN+rVV10", "starting_structure": "a guess, made by putting other elements into another crystal's structure, and relaxing or resizing it with learned potentials"}, "values": {"band_gap_with_spin–orbit_coupling_in_r²SCAN_in_eV": 3.43, "split-off_energy_of_the_valence_edge_in_r²SCAN_in_eV": null, "spin_splitting_at_the_valence_edge_in_r²SCAN_in_meV": 0, "linear_coefficient_of_the_valence_edge's_spin_splitting_in_r²SCAN_in_eV_Å": 0, "share_of_Rashba's_pattern_in_the_valence_edge's_spins_in_r²SCAN_in_%": 0, "share_of_the_valence_edge's_spins_on_one_axis_in_r²SCAN_in_%": null, "overall_share_of_the_valence_edge's_spins_on_one_axis_in_r²SCAN_in_%": null, "split-off_energy_of_the_conduction_edge_in_r²SCAN_in_eV": null, "spin_splitting_at_the_conduction_edge_in_r²SCAN_in_meV": 0, "linear_coefficient_of_the_conduction_edge's_spin_splitting_in_r²SCAN_in_eV_Å": 0, "share_of_Rashba's_pattern_in_the_conduction_edge's_spins_in_r²SCAN_in_%": 0, "share_of_the_conduction_edge's_spins_on_one_axis_in_r²SCAN_in_%": null, "overall_share_of_the_conduction_edge's_spins_on_one_axis_in_r²SCAN_in_%": null, "valley_splitting_of_the_valence_edge_in_r²SCAN_in_meV": 0}, "notes_on_the_results": {"notes": ["Band gap with the coupling: 3.43 eV, indirect, from Γ to a point near k = (0.12, 0.33, 0.46), against 4.06 eV without it. Here k is in the reciprocal axes of the conventional cell.", "Without the coupling, neither edge is a threefold level that lies clear of the other bands, so no split-off energy is given."]}, "run_times": {"this_calculation": ["r²SCAN single point (32 atoms, 12 k-points): 28 s on 4 vCPUs (AMD EPYC).", "r²SCAN single point (32 atoms, 48 k-points): 59 s on 16 vCPUs (Intel Xeon).", "r²SCAN single point with band energies, 5 runs (32 atoms, 12 k-points): from 9 s (bands at 10 k-points) to 47 s (bands at 30 k-points) on 16 vCPUs, summing to 1.8 min.", "r²SCAN+SOC single point with band energies (32 atoms, 12 k-points, with a search for the band edges over many further k-points): 95 s on 16 vCPUs (Intel Xeon).", "Together these used 71 vCPU-minutes."]}}